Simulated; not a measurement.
{"formula": "CoRuSb4", "space_group": "P2/m", "property": "band gap and magnetic moments under pressure", "method": {"name": "r²SCAN, from cells of slightly less and more volume with the shape and atoms relaxed, at 0 K", "program": "dft", "known_error": "In our tests of r²SCAN on nine mostly stiff crystals without moments, the gap's dE/d ln V was on average 1.0 eV from the measured one and its dE/dP 7 meV per GPa, though a soft crystal's error per GPa can be many times that, and those tests say nothing of a magnet's slopes."}, "notes": ["The remaining notes are on the crystal's structure and ground state.", "r²SCAN puts the magnetic metals Cr, Fe and Co too low in energy beside many of their compounds, so one that has been made can seem unstable, most of all where that element is among its competing phases.", "The ground state's two gaps alone don't show whether spin–orbit coupling has inverted the bands.", "r²SCAN can choose the wrong magnetic order, or give one to a crystal that really has none."], "caution": "Some of these results are doubtful; see the notes after them.", "values": {"gap_slope_with_pressure_meV_per_GPa": -6.1, "gap_slope_with_log_volume_eV": 0.68, "least_direct_gap_slope_with_log_volume_eV": 2.1, "log_moment_slope_with_log_volume": 8.93, "hydrostatic_bulk_modulus_GPa": 112}, "structure": {"cell": {"a": 5.803, "b": 3.277, "c": 6.558, "beta": 90.14}, "sites": [["Ru", "1a", 0, 0, 0], ["Co", "1h", 0.5, 0.5, 0.5], ["Sb", "2m", 0.1981, 0, 0.3646], ["Sb", "2n", 0.3177, 0.5, 0.852]], "relaxed_in": "r²SCAN", "starting_structure": "a guess, made by putting other elements into a known structure and scaling its cell"}, "ground_state": {"method": "r²SCAN", "program": "dft", "energy_above_hull_meV_per_atom": 31, "band_gap_eV": 0.13, "band_gap_with_spin_orbit_eV": 0.09, "magnetic_order": "antiferromagnetic"}, "notes_on_the_results": {"notes": ["With 1% less and more volume (steps of 0.01 in ln V), and the shape and atoms relaxed, in the same magnetic order, the pressure changes by +1.15 and −1.09 GPa, which is a bulk modulus of 112 GPa. Each 1% of volume changes a by 0.23%, b by 0.47% and c by 0.30%, and the angles too.", "The r²SCAN gap changes by −8 meV when squeezed and by +6 meV when stretched, so dE/d ln V is 0.68 eV and dE/dP is −6.1 meV per GPa.", "The least direct gap changes by −21 meV when squeezed and by +21 meV when stretched, so its dE/d ln V is 2.10 eV and its dE/dP is −18.8 meV per GPa.", "The integral of the spin density's size, which is 0.08 μB per atom, changes by −8.94% when squeezed and by +8.93% when stretched, so d ln m/d ln V is 8.93.", "A slope of under 1 eV in the volume is within the method's error, so even its sign is unsure.", "Spin–orbit coupling may invert the bands, and these values, which leave it out, could then be far off.", "The remaining notes are on the crystal's structure and ground state.", "In r²SCAN, a gap as narrow as this crystal's is often half the real one, or less."]}, "run_times": {"this_property": ["r²SCAN relaxation in a fixed cell, 7 runs (12 atoms, 144 k-points, spin-polarised): from 16 s (1 step) to 53 s (4 steps) on 16 vCPUs, summing to 3.9 min.", "r²SCAN single point with band energies, 3 runs (12 atoms, 144 k-points, spin-polarised): from 27 s (bands at 152 k-points) to 65 s (bands at 143 k-points) on 16 vCPUs, summing to 2.1 min.", "Together these used 96 vCPU-minutes."]}}